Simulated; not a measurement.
{"series": "Core levels after adsorption of compounds of Ga on bare amorphous InGaZnO₄", "what_changes": "the ligands", "about": "These values are gathered from the members' own records, and the series may have further members that aren't given here. A pair of members is compared in the methods that have both. The methods disagree on it if two put it in opposite orders, each by more than any stated margin, and it's otherwise too close to tell if one is within that margin. Signs are counted likewise. A percentage is null where the mean size is within the margin. Agreement between methods doesn't show that they're right.", "quantities": [{"quantity": "Ga 2p3/2 binding energy from the clean face's vacuum level, in eV", "methods_and_checks": ["Plane-wave PAW DFT in VASP 6.6.1, as the difference of total energies with and without a core hole, corrected on a surface for the hole's periodic images. Each functional takes the same structure, which r²SCAN+rVV10 in our DFT code relaxed, mostly from a learned potential's proposal. Each element's binding energies are tied to one measured line, so the functionals' agreement on their size shows little, and it's their changes between members that test them. The runs have a frozen core, and on our test molecules r²SCAN's 2p shifts of Al, Si, P and S were on average 6 to 7% larger than all-electron PySCF's, by up to 0.6 eV, and some metals' were off by as large a share or more. A small shift whose initial- and final-state parts nearly cancel can be off by a larger one. A member with unlike atoms of an element gives the sort that its note names. Unless the quantity names an element, that atom can be of another element from one member to the next, as the one that binds comes first. Outside metals each face has its own zero, its vacuum level, so a change of binding energy between faces includes that of their potentials, and spectra wouldn't show it as it stands. Members can differ in their site and coverage, and their own records have the known errors."], "members": [{"member": "GaCl3", "note": "2p3/2 of Ga in GaCl3, bonded to 3 Cl, and to 2 O of the surface; its own record has a doubt; its sort is unchecked against measurements", "r²SCAN": 1124.03, "HSE06": 1124.18, "PBEsol": 1123.74}, {"member": "GaMe3", "note": "2p3/2 of Ga in GaMe3, bonded to 3 C, and to O of the surface; its sort is unchecked against measurements", "r²SCAN": 1122.2, "HSE06": 1122.21, "PBEsol": 1122.08}, {"member": "GaEt3", "note": "2p3/2 of Ga in GaEt3, bonded to 2 C, and to O of the surface; its own record has a doubt; its sort is unchecked against measurements", "r²SCAN": 1122.98, "HSE06": 1123.06, "PBEsol": 1122.76}], "agreement": {"margin": 0.1, "all methods": {"on_each_member's_sign": {"agree": 3, "disagree": 0}, "on_each_pair's_order": {"agree": 3, "disagree": 0}}, "HSE06 against r²SCAN": {"on_each_member's_sign": {"agree": 3, "disagree": 0}, "on_each_pair's_order": {"agree": 3, "disagree": 0}, "mean_difference": 0.08, "mean_absolute_difference_as_percent_of_the_mean_size": 0.0, "mean_absolute_difference_in_changes_between_members_as_percent_of_their_mean_size": 7.7}, "PBEsol against r²SCAN": {"on_each_member's_sign": {"agree": 3, "disagree": 0}, "on_each_pair's_order": {"agree": 3, "disagree": 0}, "mean_difference": -0.21, "mean_absolute_difference_as_percent_of_the_mean_size": 0.0, "mean_absolute_difference_in_changes_between_members_as_percent_of_their_mean_size": 9.3}}}, {"quantity": "shift from the substrate's own line, of a surface atom that the species has changed, in eV", "methods_and_checks": ["Plane-wave PAW DFT in VASP 6.6.1, as the difference of total energies with and without a core hole, corrected on a surface for the hole's periodic images. Each functional takes the same structure, which r²SCAN+rVV10 in our DFT code relaxed, mostly from a learned potential's proposal. Each element's binding energies are tied to one measured line, so the functionals' agreement on their size shows little, and it's their changes between members that test them. The runs have a frozen core, and on our test molecules r²SCAN's 2p shifts of Al, Si, P and S were on average 6 to 7% larger than all-electron PySCF's, by up to 0.6 eV, and some metals' were off by as large a share or more. A small shift whose initial- and final-state parts nearly cancel can be off by a larger one. A member with unlike atoms of an element gives the sort that its note names. Unless the quantity names an element, that atom can be of another element from one member to the next, as the one that binds comes first. Outside metals each face has its own zero, its vacuum level, so a change of binding energy between faces includes that of their potentials, and spectra wouldn't show it as it stands. Members can differ in their site and coverage, and their own records have the known errors."], "members": [{"member": "GaCl3", "note": "2p3/2 of surface Zn bonded to 3 O, and to Cl of the species; its own record has a doubt; its sort is unchecked against measurements", "r²SCAN": 0.41, "HSE06": 0.41, "PBEsol": 0.41}, {"member": "GaMe3", "note": "2p3/2 of surface Zn bonded to 3 O, and to C of the species; its sort is unchecked against measurements", "r²SCAN": 0.3, "HSE06": 0.32, "PBEsol": 0.31}, {"member": "GaEt3", "note": "1s of surface O bonded to 3 Zn, and to Ga of the species; its own record has a doubt; its sort is unchecked against measurements", "r²SCAN": 0.39, "HSE06": 0.36, "PBEsol": 0.43}], "agreement": {"margin": 0.1, "all methods": {"on_each_member's_sign": {"agree": 3, "disagree": 0}, "on_each_pair's_order": {"agree": 0, "disagree": 0, "too_close_to_tell": 3}}, "HSE06 against r²SCAN": {"on_each_member's_sign": {"agree": 3, "disagree": 0}, "on_each_pair's_order": {"agree": 0, "disagree": 0, "too_close_to_tell": 3}, "mean_difference": -0.00333, "mean_absolute_difference_as_percent_of_the_mean_size": 4.5, "mean_absolute_difference_in_changes_between_members_as_percent_of_their_mean_size": null}, "PBEsol against r²SCAN": {"on_each_member's_sign": {"agree": 3, "disagree": 0}, "on_each_pair's_order": {"agree": 0, "disagree": 0, "too_close_to_tell": 3}, "mean_difference": 0.0167, "mean_absolute_difference_as_percent_of_the_mean_size": 4.5, "mean_absolute_difference_in_changes_between_members_as_percent_of_their_mean_size": null}}}, {"quantity": "shift of the named atom's line from the free molecule's, in eV", "methods_and_checks": ["Plane-wave PAW DFT in VASP 6.6.1, as the difference of total energies with and without a core hole, corrected on a surface for the hole's periodic images. Each functional takes the same structure, which r²SCAN+rVV10 in our DFT code relaxed, mostly from a learned potential's proposal. Each element's binding energies are tied to one measured line, so the functionals' agreement on their size shows little, and it's their changes between members that test them. The runs have a frozen core, and on our test molecules r²SCAN's 2p shifts of Al, Si, P and S were on average 6 to 7% larger than all-electron PySCF's, by up to 0.6 eV, and some metals' were off by as large a share or more. A small shift whose initial- and final-state parts nearly cancel can be off by a larger one. A member with unlike atoms of an element gives the sort that its note names. Unless the quantity names an element, that atom can be of another element from one member to the next, as the one that binds comes first. Outside metals each face has its own zero, its vacuum level, so a change of binding energy between faces includes that of their potentials, and spectra wouldn't show it as it stands. Members can differ in their site and coverage, and their own records have the known errors."], "members": [{"member": "GaMe3", "note": "2p3/2 of Ga in GaMe3, bonded to 3 C, and to O of the surface; counted from free GaMe3's Ga bonded to 3 C; its sort is unchecked against measurements", "r²SCAN": -0.96, "HSE06": -0.95, "PBEsol": -0.99}, {"member": "GaEt3", "note": "2p3/2 of Ga in GaEt3, bonded to 2 C, and to O of the surface; counted from free GaEt3's Ga bonded to 3 C; its own record has a doubt; its sort is unchecked against measurements", "r²SCAN": 0.22, "HSE06": 0.29, "PBEsol": 0.1}], "agreement": {"margin": 0.1, "all methods": {"on_each_member's_sign": {"agree": 1, "disagree": 0, "too_close_to_tell": 1}, "on_each_pair's_order": {"agree": 1, "disagree": 0}}, "HSE06 against r²SCAN": {"on_each_member's_sign": {"agree": 2, "disagree": 0}, "on_each_pair's_order": {"agree": 1, "disagree": 0}, "mean_difference": 0.04, "mean_absolute_difference_as_percent_of_the_mean_size": 6.8, "mean_absolute_difference_in_changes_between_members_as_percent_of_their_mean_size": 5.1}, "PBEsol against r²SCAN": {"on_each_member's_sign": {"agree": 1, "disagree": 0, "too_close_to_tell": 1}, "on_each_pair's_order": {"agree": 1, "disagree": 0}, "mean_difference": -0.075, "mean_absolute_difference_as_percent_of_the_mean_size": 12.7, "mean_absolute_difference_in_changes_between_members_as_percent_of_their_mean_size": 7.6}}}, {"quantity": "C 1s binding energy from the clean face's vacuum level, in eV", "methods_and_checks": ["Plane-wave PAW DFT in VASP 6.6.1, as the difference of total energies with and without a core hole, corrected on a surface for the hole's periodic images. Each functional takes the same structure, which r²SCAN+rVV10 in our DFT code relaxed, mostly from a learned potential's proposal. Each element's binding energies are tied to one measured line, so the functionals' agreement on their size shows little, and it's their changes between members that test them. The runs have a frozen core, and on our test molecules r²SCAN's 2p shifts of Al, Si, P and S were on average 6 to 7% larger than all-electron PySCF's, by up to 0.6 eV, and some metals' were off by as large a share or more. A small shift whose initial- and final-state parts nearly cancel can be off by a larger one. A member with unlike atoms of an element gives the sort that its note names. Unless the quantity names an element, that atom can be of another element from one member to the next, as the one that binds comes first. Outside metals each face has its own zero, its vacuum level, so a change of binding energy between faces includes that of their potentials, and spectra wouldn't show it as it stands. Members can differ in their site and coverage, and their own records have the known errors."], "members": [{"member": "GaMe3", "note": "1s of C in GaMe3, bonded to 3 H and Ga, and to Zn of the surface; its sort is unchecked against measurements", "r²SCAN": 289.58, "HSE06": 289.61, "PBEsol": 289.6}, {"member": "GaEt3", "note": "1s of C in GaEt3, bonded to 2 H and C, and to Zn of the surface; its own record has a doubt; its sort is unchecked against measurements", "r²SCAN": 289.98, "HSE06": 290.05, "PBEsol": 290.04}], "agreement": {"margin": 0.1, "all methods": {"on_each_member's_sign": {"agree": 2, "disagree": 0}, "on_each_pair's_order": {"agree": 1, "disagree": 0}}, "HSE06 against r²SCAN": {"on_each_member's_sign": {"agree": 2, "disagree": 0}, "on_each_pair's_order": {"agree": 1, "disagree": 0}, "mean_difference": 0.05, "mean_absolute_difference_as_percent_of_the_mean_size": 0.0, "mean_absolute_difference_in_changes_between_members_as_percent_of_their_mean_size": 10.0}, "PBEsol against r²SCAN": {"on_each_member's_sign": {"agree": 2, "disagree": 0}, "on_each_pair's_order": {"agree": 1, "disagree": 0}, "mean_difference": 0.04, "mean_absolute_difference_as_percent_of_the_mean_size": 0.0, "mean_absolute_difference_in_changes_between_members_as_percent_of_their_mean_size": 10.0}}}]}